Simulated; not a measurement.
{"formula": "Mg2TiO4", "space_group": "Fd-3m", "property": "point defect", "of": {"defect": "interstitial Ti"}, "method": {"name": "DD-RSH-CAM supercell at one k-point, with the atoms held where r²SCAN left them after a search in PBEsol, and corrected for its size", "program": "VASP 6.6.1, with our DFT code for the band gap and the permittivities, and pydefect 0.10.1 for the correction"}, "notes": ["Where Ti has a partly filled d or f shell, its levels are less sure, since its structures and spins come from semilocal functionals, and a hybrid too can misplace such a shell.", "Each charge's spin was chosen at a k-point that splits degenerate levels, and in PBEsol unless another came close there, so a higher one may be the true one. Only its likeliest places were calculated, so a lower one may have been missed. Only the nearest neighbours are listed, so longer bonds may be left out.", "The remaining notes are on the crystal's structure and ground state.", "In a wide-gap oxide of Ti, V, Nb, Ta, Mo or W, the gap in r²SCAN is typically 0 to 15% below the measured edge of absorption, by our tests."], "caution": "Some of these results are doubtful; see the notes after them.", "values": {"host_band_gap_eV": 8.3, "stable_charges": [4, 2, -1], "further_charges_may_be_stable": true, "transition_levels": [{"charges": "+4/+2", "above_valence_band_eV": 4.07, "below_conduction_band_eV": 4.23}, {"charges": "+2/-1", "above_valence_band_eV": 5.4, "below_conduction_band_eV": 2.9}]}, "structure": {"origin_choice": 2, "cell": {"a": 8.378}, "sites": [["Mg", "16c", 0, 0, 0], ["Ti", "8b", 0.375, 0.375, 0.375], ["O", "32e", 0.2482, 0.2482, 0.2482]], "relaxed_in": "r²SCAN", "starting_structure": "a calculated one from the Open Quantum Materials Database"}, "ground_state": {"method": "r²SCAN", "program": "our DFT code", "energy_above_hull_meV_per_atom": 0, "magnetic_order": "none"}, "notes_on_the_results": {"notes": ["Charges from +5 to −2 were calculated, in a supercell of 84 atoms whose images lie 10.3 Å apart. There, at one mean-value k-point, away from Γ, VASP relaxed 22 defect structures with PBEsol, and then, with r²SCAN, the best at each charge that the defect held. A relaxation stops, often at its first step in the second functional, once it is predicted to gain under 4 meV more in the first or 8 meV in the second, and that gain is counted. One that runs out of steps may have up to 50 meV left. The size correction (after Kumagai and Oba) uses a static permittivity of 9.6.", "VASP then ran DD-RSH-CAM on seven of the defect's structures and on the perfect cell, with the atoms held. Those are the states that were stable in r²SCAN or might become so, with any other spin that lay lowest in PBEsol but that neither of the two could hold, and the hybrid hasn't tested any other charge. The valence-band top is the perfect cell's highest level, moved by r²SCAN's step from its k-point to the true top, and the gap of 8.3 eV is DD-RSH-CAM's by our DFT code. DD-RSH-CAM's share of exact exchange falls from 100% at short range to 28% at long range, which is the inverse of the crystal's electronic permittivity, and is half way between at 0.3 Å. Where a band edge is made of d levels whose shell isn't full, DD-RSH-CAM's gap can be far too wide: by 1 to 3 eV in the monoxides from MnO to NiO (Liu et al., 2020, J. Phys.: Condens. Matter 32, 015502). In our tests it is 0.7 eV too wide in TiO₂, whose shell is empty, and in LiCoO₂, whose cobalt has no moment, it is 6.5 eV where HSE06 gives 4.2.", "As the Fermi level rises through the gap, the defect's charge goes from +4 to +2, then −1. (+4/+2) lies 4.07 eV above the valence-band top and 4.23 eV below the conduction-band bottom. It takes more than one electron at once, but there the charge +3 lies 0.02 eV higher, so near that a negative U isn't shown. (+2/−1) lies 5.40 eV above the valence-band top and 2.90 eV below the conduction-band bottom. It takes more than one electron at once (negative U), and there the charge +1 lies 0.13 eV higher and 0 lies 1.61 eV higher.", "Counting from the valence-band top, the study from r²SCAN's energies, in HSE06's gap of 6.3 eV, has (+4/+3) at 2.75 eV; (+3/+2) at 3.06 eV; (+2/+1) at 4.46 eV; (+1/−1) at 5.13 eV. That puts (+4/+3) 3.55 eV, (+3/+2) 3.24 eV, (+2/+1) 1.84 eV and (+1/−1) 1.17 eV below HSE06's conduction-band bottom.", "At a charge of +4, it has 4 O at 1.79 to 2.01 Å, and 2 Ti atoms have moved 1.3 Å away from it. At a charge of +2, it has 3 O at 1.81 to 1.98 Å, and one Ti atom has moved 1.4 Å away from it. At a charge of −1, with one unpaired electron and 87% of the atoms' spin on three Ti, it has 6 O at 1.93 to 2.31 Å and 1 Ti at 2.35 Å, and one Ti atom has moved 1.4 Å away from it.", "At a charge of +3, DD-RSH-CAM leaves a force of 2.7 eV/Å, net of any in the perfect cell, on an atom of a localised state that misses being stable by 0.02 eV, so that state might gain up to some tenths of an eV by relaxing."], "on_the_method": {"known_error": "This sort of defect wasn't checked systematically, but donors' levels deeper than 0.1 eV were 0.4 eV from measured ones on average, and anion vacancies' 0.2 eV."}}, "run_times": {"this_property": ["Our DFT code, r²SCAN DFPT permittivity and Born charges with their ground state (14 atoms, 4×4×4 k-mesh, further k-points of its own for the field's response): 15 s on 4 vCPUs (AMD EPYC).", "Our DFT code, RPA@r²SCAN dielectric matrix at one q-point with its ground state (14 atoms, 4 k-points, 1,320 empty bands, 150 eV screening cutoff): 11 s on 16 vCPUs (Intel Xeon).", "Our DFT code, DD-RSH-CAM single point (14 atoms, 4×4×4 k-mesh): 28 s on 16 vCPUs (Intel Xeon).", "Our DFT code, DD-RSH-CAM's screened stand-in single point with band energies (14 atoms, 4×4×4 k-mesh, bands at 1 k-point): 24 s on 16 vCPUs (Intel Xeon).", "Our DFT code, r²SCAN single point (14 atoms, 4×4×4 k-mesh): 5 s on 4 vCPUs (AMD EPYC).", "Our DFT code, HSE06 single point with band energies (14 atoms, 4×4×4 k-mesh, bands at 1 k-point): 31 s on 16 vCPUs (AMD EPYC).", "Our DFT code, r²SCAN single point with band energies (14 atoms, 5×5×5 k-mesh, bands at 4 k-points): 9 s on 4 vCPUs (AMD EPYC).", "Our DFT code, r²SCAN DFPT Γ-point phonons, permittivity and Born charges with their ground state (14 atoms, 4×4×4 k-mesh, further k-points of its own for the field's response): 22 s on 16 vCPUs (AMD EPYC).", "pydefect, finite-size charge corrections, 30 runs: 1 to 3 s each on 4 vCPUs (AMD EPYC), summing to 76 s.", "Its runs, timed or not, include those on the perfect crystal, and the semilocal search for the defect's structures."]}}